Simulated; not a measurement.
{"formula": "RbCuFe(PO4)2", "space_group": "P2_1/c", "property": "magnetic ground state among collinear orders", "method": {"name": "r²SCAN+U (U = 3 eV on Cu and 2.5 eV on Fe)", "program": "dft", "known_error": "On oxides and halides with a U in our tests, it told rightly whether a magnet has a net moment or is an antiferromagnet in 158 of 184, missed measured ordered moments by 0.3 μB on average, and gave an order to 10 of 11 that really have none. Its competing phases and elements may have used any of our builds. Put on one zero, their energies agreed within 0.13 meV per atom in nine of ten, but about one magnetic run in fifty ended in another state."}, "notes": ["The moments are spins alone, and a site's is that within a sphere whose radius is about 0.4 of its atom's shortest bond.", "A label such as O1 counts that element's sites, in the structure's order.", "In our tests on ten oxides and oxychlorides of divalent Cu, the gap in r²SCAN with a U missed measured ones by 0.4 eV on average, and was from 1.0 too narrow to 0.4 too wide.", "Where Cu is beyond divalent, the gap and the moments can be false: r²SCAN with a U gave both to LaCuO₃, whose films are paramagnetic metals (Wang et al., arXiv:2504.07369, 2025)."], "caution": "Some of these results are doubtful; see the notes after them.", "values": {"magnetic_order": "antiferromagnetic", "kind_of_order_is_decided_in_this_method": true, "net_moment_μB_per_formula_unit": 0.0, "site_moments_μB": {"Cu": [0.71, -0.71], "Fe": [4.03, -4.03], "O1": [0.08, -0.08], "O2": [0.08, -0.08], "O3": [0.08, -0.08], "O4": [0.04, -0.04], "O5": [0.06, -0.06], "O6": [0.04, -0.04]}, "list_of_orders": [{"order": "the ground state's order (spins opposed in all of the Cu–Cu pairs at 3.03 Å, all of the Cu–Fe pairs at 3.61 Å, none at 4.74 Å and all at 4.78 Å)", "energy_meV_per_magnetic_atom": -21}, {"order": "spins opposed in none of the Cu–Cu pairs at 3.03 Å, all of the Cu–Fe pairs at 3.61 Å, all at 4.74 Å and none at 4.78 Å", "energy_meV_per_magnetic_atom": -19.7}, {"order": "spins opposed in all of the Cu–Cu pairs at 3.03 Å, all of the Cu–Fe pairs at 3.61 Å, none at 4.74 Å and none at 4.78 Å", "energy_meV_per_magnetic_atom": -17.1}, {"order": "Cu opposed to Fe (spins opposed in none of the Cu–Cu pairs at 3.03 Å, all of the Cu–Fe pairs at 3.61 Å, all at 4.74 Å and all at 4.78 Å)", "energy_meV_per_magnetic_atom": -14.3}, {"order": "parallel spins", "energy_meV_per_magnetic_atom": 0}]}, "structure": {"cell": {"a": 8.086, "b": 9.932, "c": 9.234, "beta": 116.37}, "sites": [["Rb", "4e", 0.1577, 0.1346, 0.0754], ["Cu", "4e", 0.4273, 0.1188, 0.5578], ["Fe", "4e", 0.2289, 0.6239, 0.2455], ["P", "4e", 0.1217, 0.5887, 0.8577], ["P", "4e", 0.4938, 0.1584, 0.8607], ["O", "4e", 0.0307, 0.5099, 0.2465], ["O", "4e", 0.102, 0.7104, 0.7497], ["O", "4e", 0.1062, 0.6312, 0.01], ["O", "4e", 0.3124, 0.5222, 0.9026], ["O", "4e", 0.3408, 0.6103, 0.4888], ["O", "4e", 0.3563, 0.2377, 0.8983], ["O", "4e", 0.394, 0.0375, 0.7451], ["O", "4e", 0.4505, 0.7432, 0.7548]], "relaxed_in": "r²SCAN+U (U = 3 eV on Cu and 2.5 eV on Fe)", "starting_structure": "a measured one from the Crystallography Open Database"}, "ground_state": {"method": "r²SCAN+U", "program": "dft", "energy_above_hull_meV_per_atom": 0}, "notes_on_the_results": {"notes": ["By their coarse meshes of k-points, the list's energies can be several meV off.", "Spins are opposed in all of the Cu–Cu pairs at 3.03 Å and in all of the Cu–Fe pairs at 3.62 Å.", "This is the lowest state found from 23 collinear starts. The list's distances and energies, per Cu or Fe atom, are from rougher runs with fewer k-points, on the structure relaxed from parallel spins. With the two compared states relaxed and with the full k-points, this state lies 21 meV per Cu or Fe atom below parallel spins. The list leaves out further states, from −16.4 up.", "The electrons with a U may settle in several states, and this is the lowest that a search found in this cell."]}}